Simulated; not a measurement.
{"formula": "Bi2MnSe4", "space_group": "Fd-3m", "property": "altermagnetism and spin splitting", "method": {"name": "r²SCAN+rVV10", "program": "dft", "known_error": "Its classing of a given order agreed with a second analysis for all 137 antiferromagnets in our tests, so it is as sure as the calculated order and structure."}, "notes": ["The values leave out spin–orbit coupling.", "The remaining notes are on the crystal's structure and ground state.", "Without spin–orbit coupling, the gap in r²SCAN+rVV10 of a compound of Pb, Bi or Po can be far wider than the real one, as it is in PbTe and Bi₂Te₃.", "With spin–orbit coupling a gap in r²SCAN+rVV10 is usually too narrow, so it needn't be nearer the real one than the gap without.", "r²SCAN+rVV10 can choose the wrong magnetic order, or give one to a crystal that really has none."], "caution": "The crystal's structure or ground state is in some doubt; see the notes after the results.", "structure": {"origin_choice": 2, "cell": {"a": 11.712}, "sites": [["Bi", "16c", 0, 0, 0], ["Mn", "8b", 0.375, 0.375, 0.375], ["Se", "32e", 0.25, 0.25, 0.25]], "relaxed_in": "r²SCAN+rVV10", "starting_structure": "a calculated one from the Alexandria database"}, "values": {"is_altermagnet": false, "largest_spin_moment_within_a_sphere_μB": 4.26}, "measured": ["Measured on Mn(BiSe2)2 (C2/m): ordered moment 3.45 μB (single crystal, for Mn, 4.2 K, single-crystal neutron diffraction)."], "ground_state": {"method": "r²SCAN+rVV10", "program": "dft", "energy_above_hull_meV_per_atom": 51, "magnetic_order": "antiferromagnetic"}, "notes_on_the_results": {"notes": ["In the calculated order, spins are opposed in all of the Mn–Mn pairs at 5.07 Å. The real crystal's pattern can be another.", "It isn't an altermagnet, since an inversion takes one spin's atoms to the other's, which makes the two spins' bands the same at every k-point. None of the orders that were searched is one.", "The remaining notes are on the crystal's structure and ground state.", "Another structure of this formula, one from the Materials Project in space group C2/m, lies 50 meV per atom below the crystal."]}}